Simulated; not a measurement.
{"formula": "P3N3Cl3F3", "space_group": "Cmc2_1", "property": "spin–orbit splittings at the band edges", "method": {"name": "r²SCAN with spin–orbit coupling", "program": "dft", "known_error": "In our tests on 11 semiconductors with no atom heavier than tellurium, r²SCAN's split-off energies were typically 5% under the measured ones (in Carrier and Wei, arXiv:cond-mat/0403409), while its gaps are usually too narrow, and its spin splittings have had only one test against measurement (Sakano et al., arXiv:1205.3005)."}, "notes": ["The bands, and so the gap, were made self-consistent with spin–orbit coupling, with no atom moved.", "Coordinates of k are in the reciprocal axes of the conventional cell.", "The remaining notes are on the crystal's structure and ground state.", "In a crystal of molecules, the gap in r²SCAN+rVV10 was typically 35 to 45% narrower than by G₀W₀ in our tests."], "structure": {"cell": {"a": 12.408, "b": 9.254, "c": 7.467}, "sites": [["P", "4a", 0, 0.1639, 0], ["P", "8b", 0.1109, 0.3087, 0.2621], ["N", "4a", 0, 0.3639, 0.3408], ["N", "8b", 0.1089, 0.1999, 0.0991], ["Cl", "4a", 0, 0.2442, 0.7529], ["Cl", "8b", 0.2079, 0.4738, 0.2092], ["F", "4a", 0, 0.0005, 0.9563], ["F", "8b", 0.1742, 0.2357, 0.4153]], "relaxed_in": "r²SCAN+rVV10", "starting_structure": "a measured one from the Crystallography Open Database"}, "values": {"r²SCAN_gap_without_the_coupling_eV": 5.93, "r²SCAN_gap_with_the_coupling_eV": 5.93, "valence_top_at": "zone-boundary point k = (1, 0, 0)", "conduction_bottom_at": "Γ", "valence_spin_splitting_meV": 0, "valence_spin_splitting_coefficient_α_eV_Å": "under 0.05", "conduction_spin_splitting_meV": 0, "conduction_spin_splitting_coefficient_α_eV_Å": "under 0.05"}, "ground_state": {"method": "r²SCAN+rVV10", "program": "dft", "energy_above_hull_meV_per_atom": 24, "magnetic_order": "none"}, "notes_on_the_results": {"notes": ["Without the coupling, neither edge is a threefold level that lies clear of the other bands, so no split-off energy is given.", "Spins at the valence edge: the band's two branches lie within 1 meV of each other. Near the zone-boundary point k = (1, 0, 0) they have no splitting that is linear in k, or one with a coefficient under 0.05 eV Å. The fit gives about 0.024, which is too small to be resolved here.", "Spins at the conduction edge: the band's two branches lie within 1 meV of each other. Near Γ they have no splitting that is linear in k, or one with a coefficient under 0.05 eV Å.", "The remaining notes are on the crystal's structure and ground state.", "Its volume ends 9% smaller than in the measured structure from which it began. The calculation leaves out thermal and zero-point expansion."]}, "run_times": {"this_property": ["r²SCAN single point (24 atoms, 3×3×3 k-mesh): 14 s on 4 vCPUs (AMD EPYC).", "r²SCAN single point (24 atoms, 105 k-points): 13 s on 16 vCPUs (AMD EPYC).", "r²SCAN single point with band energies (24 atoms, 3×3×3 k-mesh, bands at 57 k-points): 17 s on 16 vCPUs (AMD EPYC).", "r²SCAN single point with band energies (24 atoms, 3×3×3 k-mesh, bands at 8 k-points): 18 s on 4 vCPUs (AMD EPYC).", "r²SCAN+SOC single point with band energies (24 atoms, 3×3×3 k-mesh, with a search for the band edges over many further k-points): 89 s on 16 vCPUs (AMD EPYC).", "Together these used 34 vCPU-minutes."]}}